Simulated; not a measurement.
{"formula": "CaSn2Cl6", "space_group": "P2_1/c", "property": "Bader charges", "method": {"name": "r²SCAN+rVV10, with Bader's analysis of the density", "program": "our DFT code", "known_error": "In our tests on over 100 crystals, our DFT code's and VASP's mean charges of an element differed by 0.01 e in the median, and by about 0.3 e at most, in perchlorates, where our DFT code's match a calculation with all the electrons."}, "notes": ["A Bader charge is not an oxidation state: in a salt it's usually smaller, and in an alloy it also counts how the atoms share the space.", "Our own script averages the atoms' charges, and gives any maximum of the density on a bond between two like atoms of a non-metal or metalloid to those atoms.", "The values leave out spin–orbit coupling.", "The remaining notes are on the crystal's structure and ground state.", "The gap of a halide in r²SCAN+rVV10 is typically 25 to 35% too narrow, by our tests."], "caution": "The crystal's structure or ground state is in some doubt; see the notes after the results.", "values": {"mean_charges_e": {"Ca": 1.61, "Sn": 1.35, "Cl": -0.72}, "mean_basin_volumes_Å3": {"Ca": 13.6, "Sn": 24.0, "Cl": 30.1}}, "structure": {"cell": {"a": 7.342, "b": 5.192, "c": 14.561, "beta": 119.32}, "sites": [["Ca", "2a", 0, 0, 0], ["Sn", "4e", 0.3271, -0.0781, 0.8307], ["Cl", "4e", 0.0941, 0.2624, 0.8646], ["Cl", "4e", 0.28, 0.2472, 0.1813], ["Cl", "4e", 0.3679, 0.7382, 0.544]], "relaxed_in": "r²SCAN+rVV10", "starting_structure": "a calculated one from the Alexandria database"}, "ground_state": {"method": "r²SCAN+rVV10", "program": "our DFT code", "energy_above_hull_meV_per_atom": 22, "magnetic_order": "none"}, "notes_on_the_results": {"notes": ["The remaining notes are on the crystal's structure and ground state.", "The crystal's relaxation moved far from the starting structure."]}, "run_times": {"this_property": ["Our DFT code, r²SCAN+rVV10 single point with Bader charges (18 atoms, 80 k-points): 15 s on 16 vCPUs (Intel Xeon)."]}}